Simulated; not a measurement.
{"formula": "TbAg2Si2", "space_group": "I4/mmm", "property": "Bader charges", "method": {"name": "r²SCAN, with Bader's analysis of the density", "program": "our DFT code", "known_error": "In our tests on ten compounds of lanthanides with 4f in the core, our DFT code's charge on the lanthanide was 0.03 to 0.08 e higher than VASP's, and no other element's differed by more."}, "notes": ["A Bader charge is not an oxidation state: in a salt it's usually smaller, and in an alloy it also counts how the atoms share the space.", "Our own script averages the atoms' charges, and gives any maximum of the density on a bond between two like atoms of a non-metal or metalloid to those atoms.", "Electrons between the atoms, as in an electride, count as an atom's unless the density has a maximum there.", "The remaining notes are on the crystal's structure and ground state.", "Tb is calculated as trivalent, with its 4f electrons held in the core, so their moment and levels are left out. Its PAW file is pslibrary's, regenerated with an added f projector that was set by agreement with VASP."], "values": {"mean_charges_e": {"Tb": 1.63, "Ag": -0.37, "Si": -0.44}, "mean_basin_volumes_Å3": {"Tb": 17.6, "Ag": 18.7, "Si": 18.4}}, "structure": {"cell": {"a": 4.141, "c": 10.711}, "sites": [["Tb", "2a", 0, 0, 0], ["Ag", "4d", 0, 0.5, 0.25], ["Si", "4e", 0, 0, 0.3934]], "relaxed_in": "r²SCAN", "starting_structure": "a measured one from the Crystallography Open Database"}, "ground_state": {"method": "r²SCAN", "program": "our DFT code", "energy_above_hull_meV_per_atom": 0, "magnetic_order_without_4f_moments": "none"}, "run_times": {"this_property": ["Our DFT code, r²SCAN single point with Bader charges (5 atoms, 972 k-points): 12 s on 4 vCPUs (AMD EPYC)."]}}